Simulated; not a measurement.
{"material": "AlN with Mg on 25% of the cation sites and Zr on 25% of the cation sites, with the dopants in quasi-random arrangement 3, stress-free", "series": ["AlN with 12 Mg on cation sites and 12 Zr on cation sites, in a cell of 48 formula units, stress-free: the dopants' arrangement changes", "AlN with n Mg on cation sites and n Zr on cation sites, in a cell of 48 formula units, with the dopants in quasi-random arrangement 3, stress-free: the number n changes"], "method": "Plane-wave PAW DFT in our DFT code, with static nuclei, in a neutral periodic cell of 48 formula units, Al24Mg12Zr12N48. Structures were searched with the learned potential PET-MAD, which also proposed the steps, and relaxed on r²SCAN+rVV10's forces at the k-point (¼, ¼, ¼). Values in r²SCAN, PBEsol and LDA are each relaxed again in that functional, on its own lattice, and HSE06's are single points on the r²SCAN+rVV10 structures. Energies, gaps and charges are taken on four k-points that include Γ, after a search for lower electronic states, which also tries spin in the main method, and in the others if the gap is narrow. A gap is between the last filled and the first empty level there, a defect's included. The smooth cutoff is centred at 570 eV, or 510 eV in HSE06. The cell's size and c/a are free, and it keeps its hexagonal or cubic shape. The cations are in one fixed quasi-random arrangement. Coordinations are Hoppe's effective ones, with their weighted bond lengths. The layered structure is the wurtzite's own cell, relaxed with each column's mean buckling held at zero, so it needn't be a minimum. Rock salt and zinc blende have a quasi-random arrangement of their own. Two cells' levels are lined up by the mean electrostatic potential at their N atoms. There is no vibrational, surface or interface energy.", "known_errors": ["The checks against measurements give mean differences, for r²SCAN+rVV10 unless another method is named. Our marks were set beforehand. A value's is in brackets, and changes between compositions or stresses have to be within 50% of their size, with 80% going the right way.", "The lattice constant a, against AlScN and GaScN films: 0.8% off on 13 values (mark 1%); the changes are 31% off; 9 of 9 go the right way. This met our marks.", "The ratio c/a, against AlScN, AlBN, GaScN and ZnMgO films: 0.9% off on 20 values (mark 1.5%); the changes are 33% off; 12 of 12 go the right way. This met our marks.", "The HSE06 gap, against AlScN, AlBN, AlYN and ZnMgO films: 12% off on 13 values (mark 10%); the changes are 39% off; 7 of 8 go the right way. This missed our marks.", "The dopant's share past which rock salt is lower than wurtzite, against where it first appears in films: 33% off on 4 values (mark 25%). This missed our marks. It's 49% against 35 to 40% in AlScN, 37% against 58% in ZnMgO, and 19% against 30% in AlCrN.", "Other dopants weren't checked, nor the effects of vacancies or strain.", "VASP's r²SCAN+rVV10 differs by 1% on 7 energies (of 339 meV per formula unit on average).", "In undoped crystals, on 33 energies (of 350 meV per formula unit on average), the differences from the RPA are 3% for r²SCAN+rVV10, 5% for r²SCAN, 9% for PBEsol, 6% for LDA and 4% for HSE06.", "A doped cell's stress-free phases are searched twice, the second time harder. So a lower form may remain.", "Another quasi-random arrangement of the dopants changed 36 energies between phases by 5% on average, and 27 meV per formula unit at most."], "energy_over_the_wurtzite_phase_meV_per_formula_unit": {"layered hexagonal (held flat)": {"r²SCAN+rVV10": 47.3, "r²SCAN": 56.4, "PBEsol": 19.9, "LDA": 13.0, "HSE06": 44.3, "methods_agree_on_the_sign": "yes"}, "rock salt": {"r²SCAN+rVV10": 68.0, "r²SCAN": 111.3, "PBEsol": 3.3, "LDA": -15.7, "HSE06": 75.4, "methods_agree_on_the_sign": "no"}, "zinc blende": {"r²SCAN+rVV10": 152.9, "r²SCAN": 150.7, "PBEsol": 146.5, "LDA": 152.3, "HSE06": 160.2, "methods_agree_on_the_sign": "yes"}}, "lowest_of_these": {"r²SCAN+rVV10": "wurtzite", "r²SCAN": "wurtzite", "PBEsol": "wurtzite", "LDA": "rock salt", "HSE06": "wurtzite"}, "changes": {"from": "AlN with Mg on 25% of the cation sites and Zr on 25% of the cation sites, stress-free", "the wurtzite phase's own energy, in meV per formula unit": {"r²SCAN+rVV10": 2.2, "r²SCAN": 2.1, "PBEsol": -0.1, "LDA": 0.6, "HSE06": 2.0, "methods_agree_on_the_sign": "too close to tell"}, "the layered hexagonal (held flat) phase's energy over the wurtzite phase's, in meV per formula unit": {"r²SCAN+rVV10": 4.3, "r²SCAN": 4.5, "PBEsol": 5.4, "LDA": 4.8, "HSE06": 4.5, "methods_agree_on_the_sign": "yes"}, "the rock salt phase's energy over the wurtzite phase's, in meV per formula unit": {"r²SCAN+rVV10": 20.2, "r²SCAN": 20.2, "PBEsol": 20.8, "LDA": 20.6, "HSE06": 21.7, "methods_agree_on_the_sign": "yes"}, "the zinc blende phase's energy over the wurtzite phase's, in meV per formula unit": {"r²SCAN+rVV10": 51.3, "r²SCAN": 51.1, "PBEsol": 50.1, "LDA": 50.6, "HSE06": 53.0, "methods_agree_on_the_sign": "yes"}, "the wurtzite phase's gap, in eV": {"r²SCAN+rVV10": 0.01, "r²SCAN": 0.03, "PBEsol": -0.02, "LDA": -0.02, "HSE06": 0.03, "methods_agree_on_the_sign": "too close to tell"}, "the wurtzite phase's last filled and first empty levels, in eV": {"HSE06": [0.09, 0.12]}}, "phases": {"wurtzite": {"search": "PET-MAD relaxed 51 starts, of which 51 kept this phase, and r²SCAN+rVV10 refined 2.", "r²SCAN+rVV10": {"a_A": 3.325, "c_A": 5.03, "c_over_a": 1.513, "mean_u": 0.3991, "least_and_most_buckling_of_a_column_A": [0.32, 0.63], "volume_per_cation_site_A3": 24.07, "by_element": {"Al": {"coordination": 3.9, "bond_A": 1.909, "bader_charge_e": 2.49}, "Mg": {"coordination": 3.9, "bond_A": 2.082, "bader_charge_e": 1.7}, "Zr": {"coordination": 4.0, "bond_A": 2.069, "bader_charge_e": 2.28}, "N": {"coordination": 3.8, "bond_A": 1.976, "bader_charge_e": -2.24}}}, "r²SCAN": {"a_A": 3.327, "c_A": 5.05}, "PBEsol": {"a_A": 3.335, "c_A": 5.0}, "LDA": {"a_A": 3.312, "c_A": 4.941}, "gap_eV": {"r²SCAN+rVV10": 2.14, "r²SCAN": 2.18, "PBEsol": 1.75, "LDA": 1.67, "HSE06": 2.9}}, "layered hexagonal (held flat)": {"r²SCAN+rVV10": {"a_A": 3.482, "c_A": 4.376, "c_over_a": 1.257, "mean_u": 0.5, "least_and_most_buckling_of_a_column_A": [0.0, 0.0], "volume_per_cation_site_A3": 22.98, "by_element": {"Al": {"coordination": 4.3, "bond_A": 1.972, "bader_charge_e": 2.5}, "Mg": {"coordination": 4.7, "bond_A": 2.123, "bader_charge_e": 1.7}, "Zr": {"coordination": 4.7, "bond_A": 2.107, "bader_charge_e": 2.29}, "N": {"coordination": 4.4, "bond_A": 2.037, "bader_charge_e": -2.25}}}, "r²SCAN": {"a_A": 3.487, "c_A": 4.384}, "PBEsol": {"a_A": 3.49, "c_A": 4.361}, "LDA": {"a_A": 3.463, "c_A": 4.322}, "gap_eV": {"r²SCAN+rVV10": 1.19, "r²SCAN": 1.22, "PBEsol": 0.89, "LDA": 0.83, "HSE06": 1.86}, "last_filled_and_first_empty_levels'_shifts_from_the_wurtzite_phase_eV": {"HSE06": [0.29, -0.75]}}, "rock salt": {"search": "PET-MAD relaxed 51 starts, of which 51 kept this phase, and r²SCAN+rVV10 refined 2.", "r²SCAN+rVV10": {"a_A": 4.294, "volume_per_cation_site_A3": 19.79, "by_element": {"Al": {"coordination": 5.6, "bond_A": 2.074, "bader_charge_e": 2.52}, "Mg": {"coordination": 5.7, "bond_A": 2.186, "bader_charge_e": 1.71}, "Zr": {"coordination": 5.7, "bond_A": 2.171, "bader_charge_e": 2.34}, "N": {"coordination": 5.6, "bond_A": 2.125, "bader_charge_e": -2.27}}}, "r²SCAN": {"a_A": 4.3}, "PBEsol": {"a_A": 4.293}, "LDA": {"a_A": 4.258}, "gap_eV": {"r²SCAN+rVV10": 0.84, "r²SCAN": 0.89, "PBEsol": 0.45, "LDA": 0.4, "HSE06": 1.48}, "last_filled_and_first_empty_levels'_shifts_from_the_wurtzite_phase_eV": {"HSE06": [-0.09, -1.51]}}, "zinc blende": {"search": "PET-MAD relaxed 51 starts, of which 51 kept this phase, and r²SCAN+rVV10 refined 2.", "r²SCAN+rVV10": {"a_A": 4.606, "volume_per_cation_site_A3": 24.43, "by_element": {"Al": {"coordination": 3.9, "bond_A": 1.909, "bader_charge_e": 2.48}, "Mg": {"coordination": 3.9, "bond_A": 2.079, "bader_charge_e": 1.69}, "Zr": {"coordination": 3.9, "bond_A": 2.063, "bader_charge_e": 2.24}, "N": {"coordination": 3.7, "bond_A": 1.974, "bader_charge_e": -2.22}}}, "r²SCAN": {"a_A": 4.614}, "PBEsol": {"a_A": 4.61}, "LDA": {"a_A": 4.572}, "gap_eV": {"r²SCAN+rVV10": 0.94, "r²SCAN": 0.98, "PBEsol": 0.67, "LDA": 0.64, "HSE06": 1.52}, "last_filled_and_first_empty_levels'_shifts_from_the_wurtzite_phase_eV": {"HSE06": [0.22, -1.16]}}}, "r²SCAN+rVV10_structure_of_the_wurtzite_phase": {"cell_A": [[9.974, 0.0, 0.0], [0.0, 11.517, 0.0], [0.0, 0.0, 10.06]], "fractional_positions": {"Al": "0.9994 0.9965 0.0077; 0.1667 0.2411 0.0108; 0.1778 0.4044 0.2612; 0.9980 0.9985 0.4990; 0.1707 0.2470 0.4950; 0.1714 0.9155 0.7596; 0.3237 0.0050 0.0096; 0.3365 0.1702 0.2504; 0.5004 0.2487 0.5098; 0.3357 0.1574 0.7536; 0.4960 0.4144 0.7497; 0.3311 0.4932 0.0064; 0.5054 0.9318 0.2506; 0.3388 0.5000 0.5013; 0.3335 0.6683 0.7559; 0.4987 0.9293 0.7519; 0.8369 0.2341 0.0025; 0.6673 0.0054 0.5026; 0.8259 0.2414 0.5060; 0.6611 0.1637 0.7457; 0.8290 0.4046 0.7574; 0.8414 0.7680 0.9975; 0.8316 0.9333 0.2555; 0.6697 0.6788 0.7584", "Mg": "0.0035 0.1609 0.2568; 0.1611 0.7562 0.9798; 0.1611 0.9242 0.2424; 0.0027 0.4969 0.5049; 0.1635 0.7506 0.5115; 0.9932 0.6724 0.7486; 0.4932 0.4082 0.2572; 0.4983 0.7551 0.5155; 0.6776 0.9995 0.0001; 0.6632 0.1578 0.2570; 0.8352 0.7608 0.5021; 0.8284 0.9132 0.7444", "Zr": "0.0001 0.1583 0.7356; 0.1797 0.4102 0.7330; 0.0081 0.4928 0.9813; 0.0018 0.6678 0.2442; 0.4988 0.2399 0.9944; 0.3309 0.0014 0.4879; 0.4896 0.7653 0.9748; 0.3315 0.6658 0.2487; 0.8355 0.4047 0.2455; 0.6634 0.5027 0.9821; 0.6644 0.6825 0.2413; 0.6685 0.5020 0.5126", "N": "0.9875 0.9990 0.1911; 0.1788 0.2508 0.1983; 0.9994 0.1704 0.4747; 0.1819 0.4089 0.4583; 0.0142 0.9909 0.6898; 0.1848 0.2366 0.6865; 0.0039 0.1691 0.9479; 0.1875 0.4005 0.9408; 0.0186 0.4819 0.1948; 0.1690 0.7519 0.1915; 0.9977 0.6619 0.4421; 0.1564 0.9232 0.4482; 0.9926 0.4817 0.7271; 0.1797 0.7539 0.7224; 0.9827 0.6628 0.9681; 0.1674 0.9337 0.9483; 0.3443 0.0116 0.2011; 0.4930 0.2439 0.1915; 0.3370 0.1803 0.4423; 0.4978 0.4113 0.4662; 0.3335 0.0004 0.6976; 0.4930 0.2504 0.7073; 0.3173 0.1605 0.9413; 0.4866 0.4182 0.9401; 0.3228 0.4908 0.1926; 0.4928 0.7713 0.1863; 0.3363 0.6551 0.4501; 0.5101 0.9217 0.4410; 0.3506 0.5094 0.6929; 0.4998 0.7553 0.7321; 0.3327 0.6481 0.9491; 0.4828 0.9383 0.9393; 0.6668 0.9903 0.2019; 0.8319 0.2435 0.1869; 0.6608 0.1707 0.4639; 0.8298 0.4014 0.4523; 0.6510 0.0082 0.6923; 0.8169 0.2518 0.6956; 0.6792 0.1717 0.9339; 0.8304 0.3988 0.9513; 0.6650 0.5038 0.1907; 0.8341 0.7686 0.1921; 0.6608 0.6649 0.4410; 0.8318 0.9369 0.4469; 0.6655 0.4988 0.7295; 0.8186 0.7422 0.6989; 0.6769 0.6813 0.9565; 0.8499 0.9177 0.9446"}}, "run_times": ["one phase's search with PET-MAD, and its r²SCAN+rVV10 relaxations in our DFT code, 6 runs (96 atoms): 138 to 354 s each on 8 vCPUs (AMD EPYC 9755, Intel Xeon).", "one route's r²SCAN+rVV10 relaxations and elastic bands in our DFT code, with starts and steps from PET-MAD (96 atoms): 682 s on 8 vCPUs (AMD EPYC 9755).", "r²SCAN+rVV10 single points in our DFT code, with a search for lower electronic states and Bader charges (96 atoms): 1,309 s on 8 vCPUs (AMD EPYC 9755).", "the phases, bands and saddle relaxed again in r²SCAN, in our DFT code, with steps from PET-MAD (96 atoms): 582 s on 8 vCPUs (AMD EPYC 9755).", "r²SCAN single points in our DFT code, with a search for lower electronic states (96 atoms): 335 s on 8 vCPUs (AMD EPYC 9755).", "the phases, bands and saddle relaxed again in PBEsol, in our DFT code, with steps from PET-MAD (96 atoms): 628 s on 8 vCPUs (AMD EPYC 9755).", "PBEsol single points in our DFT code, with a search for lower electronic states (96 atoms): 247 s on 8 vCPUs (AMD EPYC 9755).", "the phases, bands and saddle relaxed again in LDA, in our DFT code, with steps from PET-MAD (96 atoms): 691 s on 8 vCPUs (AMD EPYC 9755).", "LDA single points in our DFT code, with a search for lower electronic states (96 atoms): 227 s on 8 vCPUs (AMD EPYC 9755).", "HSE06 single points in our DFT code, with a search for lower electronic states (96 atoms): 120 s on one H100."]}